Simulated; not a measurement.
{"title": "Selective deposition: binding and first reactions of MoOCl₄ [tetrachlorooxomolybdenum] on bare Rh(111)", "notation": "A star marks what is bound to the surface.", "series": [{"series": "Selective deposition: MoOCl₄ [tetrachlorooxomolybdenum] on each surface", "what_changes": "the surface"}, {"series": "Selective deposition: each precursor on bare Rh(111)", "what_changes": "the precursor"}], "method": {"slab": "The slab was cut from the bulk crystal, with 4 atomic layers. The lowest 2 are held at the bulk's places. For this record DFT relaxed all but the 32 held atoms of the slab's 64 (Rh₆₄), in a periodic cell of 10.71 by 10.71 Å at 120° (0.99 nm²) that is 25 Å high.", "dft": "Plane-wave PAW DFT, with a cutoff of 540 eV (around which the plane waves fade out), a 3×3 mesh of k-points centred on Γ, Gaussian smearing of 0.2 eV and a dipole correction. Each gas is one molecule in a box, at the same cutoff. Structures were converged on r²SCAN+rVV10's own forces, to 0.03 eV/Å unless a doubt says otherwise, by our optimiser, in which a learned potential only chooses the next point. Each energy is then a single point with a search for lower electronic states, magnetic ones included. That search keeps the slab's magnetic order. The values in optB88-vdW, rev-vdW-DF2 and RPBE are such single points on r²SCAN+rVV10's structures, and not those methods' own minima or saddles. RPBE has no dispersion term, so can put a state that dispersion binds, as it does a large adsorbed molecule, far too high.", "search_for_poses": "Poses of the whole molecule were proposed by the learned potential PET-MAD-S 1.6.0 and another learned potential, from 208 starts and by brief heating. DFT relaxed 6 of the lowest. The bound state is the lowest that stayed whole, of those and of the reactions' own starts, and a lower one may exist.", "search_for_reactions": "The sorts of reaction were chosen by rule, from the molecule's groups and the face's sites. Each was searched with the potential PET-MAD (PET-MAD-S 1.6, learned from r²SCAN without spin), with D3(BJ) added, from many docked starts at a few sites of each kind and from the lowest poses, by climbing from half-made bonds and by driving them. DFT followed the likeliest paths of the likeliest sorts, going by their tops and by how firmly their products are held. A product is its own path's, and a lower one may lie at another site. A saddle has a negative curvature in DFT, and was followed down on both sides. No barrier was searched for between the gas, the bound state and a path's own start. A lower path, or another reaction altogether, may exist.", "warnings": "The optimiser's points go through the program's interface for dynamics, which can warn of a trajectory's energy whenever the search jumps to an unrelated structure. A real change of electronic state at a given structure shows against its single point, and is then listed as a doubt.", "states": "All of these are r²SCAN+rVV10's, unless a key names another method. An atom's number is its place in the cell, and a bonded neighbour is any atom within about 1.3 times the sum of the covalent radii, which at a saddle can be a mere contact. Energies count from the surface before the step, with any arriving gas far away. An imaginary wavenumber is from DFT's curvature along a direction that the optimiser's model gave, so its size is a lower limit. Atoms' moments are Hirshfeld's. Where a molecule has no bound empty level, its LUMO is a state of its box. A d band's centre is taken from 10 eV below the Fermi level to 5 eV above. The dipole is the whole cell's, and is positive where its positive end is on top. Positions are those of the molecule and the atoms that hold it, with the vacuum along +z."}, "known_errors": ["This method's transition states missed our check against measurements: r²SCAN+rVV10 put 18 of 19, mostly of small molecules on silicon and metals, lower against the gas than experiments do, and was off by 0.38 eV on average (76% of their mean size, or 3.7 decades in a rate at 250 °C), and rev-vdW-DF2 by 0.30 eV (59%). A second check judged r²SCAN+rVV10's mean errors by pass marks that we fixed beforehand. Its measurements are mostly of small molecules, and its desorptions mostly of weakly bound ones, near 200 K. The 55 free-energy barriers to desorption from metals were 22% off, mostly too high, which passes, but is no better than guessing one value for all (rev-vdW-DF2 was 30% off, mostly too low, and misses). Without Au and Ag r²SCAN+rVV10's error is 32%, which would miss. The 31 on bare oxides and graphite were 18% off, which passes (rev-vdW-DF2 was 29% off, and misses). The 20 prefactors of desorption were 1.5 decades off, mostly too high, which only just passes, but is no better than guessing one value for all. The 16 free-energy barriers to a first reaction on metals were 26% off, mostly too low, which misses (rev-vdW-DF2 was 26% off, mostly too low, and misses). The 14 free-energy barriers to a layer's decomposition on metals were 51% off, mostly too high, which misses, and is no better than guessing one value for all (rev-vdW-DF2 was 50% off, and misses). The worst was four times too high, in a perfect layer that left its fragments no free site, and 3 more layers gave no value. The 10 chances that a precursor reacts at a collision were 4.2 decades off, too high in 8, which misses, and is no better than guessing one value for all (rev-vdW-DF2 was 4.0 decades off, too high in 8, and misses). About half of those references are our estimates from the dose that saturates a face, whereas the calculation is for its best site. The 12 chances that H₂ or CH₄ reacts at a collision with a metal were 1.6 decades off, too high in 12, which passes (rev-vdW-DF2 was 1.0 decades off, too high in 10, and passes). The 43 full layers' densities were 27% off, which misses. On metals the outcome was right for 42 of 43 molecules that react on heating, and 18 of 27 that leave whole, which misses. Another 5 of its slowest cases hadn't ended. No rate was checked for a precursor of Mo, Ru or Hf, on a native oxide, or for any precursor on a layer.", "In r²SCAN+rVV10, 39 bound states moved by 0.02 eV on average (1% of the binding), and by 0.2 eV at most. The tops of 34 fastest reactions moved by 0.11 eV (11% of the barrier): four were lower by 0.1 to 0.5 eV, and three were higher, the worst by 0.8 and 1.2 eV. Once a slower reaction's top fell by 0.5 eV, which made it the fastest. Both searches share their potentials and their rules for sites, so they can miss the same path.", "Outside the rates, energies are electronic ones, extrapolated to no smearing, with no zero-point, thermal or entropy terms and no spin–orbit coupling. They hold for this slab and coverage, and the slab's size wasn't varied for this case.", "The face is one ideal slab, without steps, defects or impurities other than any that its description names, and it carries one such molecule in each cell.", "These are calculated steps on ideal slabs, and no forecast of whether or where a film grows, even where the methods agree. A rule that we built on such steps called 22 of 50 published cases of selective deposition rightly (44%), where always saying “no selectivity” gets 25."], "doubts": ["Some of these results are doubtful; see the notes after them."], "binding": {"value": {"quantity": "adsorption energy, which is negative where it binds. With its sign turned it's the barrier to desorption, if none lies in the way of adsorption", "eV": {"r²SCAN+rVV10": -4.07, "optB88-vdW": -3.22, "rev-vdW-DF2": -3.27, "RPBE": -1.08}, "agreement": "The slab's 3 methods with dispersion agree on the sign, and span 0.85 eV, or 21% of r²SCAN+rVV10's value. RPBE, without dispersion, has the same sign as r²SCAN+rVV10."}, "relaxed_poses_above_the_lowest_in_r²SCAN+rVV10_eV": "0.00 (it reacted), 0.19 (it reacted), 0.27 (it reacted), 0.27 (it reacted), 0.71, 0.71. These are the relaxations' own energies, before any search for a lower magnetic state.", "held_by": "3 bonds between its Mo and the face's Rh and 6 bonds between its Cl and the face's Rh", "shortest_distances_Å": {"its Mo to the face's Rh": 2.55, "its Cl to the face's Rh": 2.4}, "its_most_stretched_bond": "Mo–Cl, by 15%", "states": {"the surface alone": {"bonded_neighbours_Å": {"Rh61": "9 Rh at 2.66 to 2.68", "Rh64": "9 Rh at 2.66 to 2.68"}, "bader_charges_e": {"Rh61": -0.05, "Rh64": -0.05}, "moments_muB": {"cell": 0.5, "Rh61": -0.46, "Rh64": -0.46}, "work_function_eV": 5.22, "d_band_centres_from_the_fermi_level_eV": {"Rh61": -1.95, "Rh64": -1.95}, "cell's_moment_by_method_muB": {"r²SCAN+rVV10": 0.5, "rev-vdW-DF2": 0.0, "optB88-vdW": 0.0, "RPBE": 0.0}, "dipole_e_Å": 0.01}, "the free molecule": {"bonded_neighbours_Å": {"Mo65": "O66 1.65, Cl70 2.29, Cl67 2.29, Cl69 2.29, Cl68 2.29", "Cl67": "Mo65 2.29"}, "bader_charges_e": {"Mo65": 2.39, "Cl67": -0.44}, "homo_lumo_gap_eV": {"r²SCAN+rVV10": 1.66}}, "the bound molecule": {"bonded_neighbours_Å": {"Rh61": "Cl67 2.40, 9 Rh at 2.65 to 2.73, Mo65 3.16", "Rh64": "Mo65 2.55, 9 Rh at 2.63 to 2.73", "Mo65": "O66 1.68, Cl69 2.39, Cl67 2.39, Cl70 2.63, Cl68 2.63, Rh64 2.55, Rh49 3.16, Rh61 3.16", "Cl67": "Mo65 2.39, Rh61 2.40"}, "bader_charges_e": {"Rh61": 0.05, "Rh64": -0.18, "Mo65": 1.95, "Cl67": -0.48, "sum over the atoms from the gas": -0.68}, "moments_muB": {"cell": 3.01, "Rh61": -0.16, "Rh64": -0.1, "Mo65": 0.75, "Cl67": 0.04}, "work_function_eV": 5.5, "dipole_e_Å": -0.15}}, "vibrations": {"method": "r²SCAN+rVV10, harmonic, with imaginary wavenumbers written as negative", "moving_atoms": "Cl4MoO", "zero_point_energy_less_the_reactants_eV": -0.01, "wavenumbers_per_cm": [956, 309, 293, 247, 245, 219, 205, 177, 175, 175, 141, 137, 116, 98, 96, 75, 49, 43]}, "positions_Å": "Rh49 0.02 6.21 12.59; Rh52 1.39 3.85 12.52; Rh59 -2.70 1.53 12.54; Rh60 -4.07 3.85 12.52; Rh61 -2.70 6.21 12.59; Rh63 0.02 1.53 12.54; Rh64 -1.34 3.86 12.48; Mo65 -1.34 4.57 14.93; O66 -1.34 3.98 16.50; Cl67 -3.01 6.27 14.97; Cl68 -3.27 2.82 14.58; Cl69 0.34 6.27 14.97; Cl70 0.59 2.82 14.58"}, "notes_on_the_binding": ["In optB88-vdW the atoms' moments differ much from r²SCAN+rVV10's in the surface alone and the bound molecule.", "In rev-vdW-DF2 the atoms' moments differ much from r²SCAN+rVV10's in the surface alone and the bound molecule.", "In RPBE the atoms' moments differ much from r²SCAN+rVV10's in the surface alone and the bound molecule."], "reactions": [{"sort": "scission of its Mo–Cl bond", "equation": "MoOCl₄ → MoOCl₃* + Cl*", "reacting_bonds": {"where_the_path's_search_began": "with only the ligand brought to a Rh atom bonded to nine Rh", "bonds_to_break": ["Mo65–Cl67"], "pairs_that_the_search_drew_together": ["Cl67–Rh49"]}, "outcome": "No barrier was found along this path. DFT followed it downhill to the reacted state. It starts 0.48 eV below the reactants apart, with the gas's nearest atom 3.7 Å from one of the surface's.", "values": [{"quantity": "reaction energy with all the products on the surface, from the reactants apart", "eV": {"r²SCAN+rVV10": -4.51, "optB88-vdW": -3.7, "rev-vdW-DF2": -3.79, "RPBE": -1.63}, "agreement": "The slab's 3 methods with dispersion agree on the sign, and span 0.81 eV, or 18% of r²SCAN+rVV10's value. RPBE, without dispersion, has the same sign as r²SCAN+rVV10."}], "notes": ["In optB88-vdW the atoms' moments differ much from r²SCAN+rVV10's in the surface before the step and the path's end.", "In rev-vdW-DF2 the atoms' moments differ much from r²SCAN+rVV10's in the surface before the step and the path's end.", "In RPBE the atoms' moments differ much from r²SCAN+rVV10's in the surface before the step and the path's end."], "states": [{"state": "the path's start", "is": "no minimum, but the point from which DFT's free relaxation began, as the potential's search placed it", "energy_eV": -0.48, "lengths_Å": {"Mo65–Cl67": 2.36, "Cl67–Rh49": 3.7}}, {"state": "the path's end", "is": "a minimum", "energy_eV": -4.51, "lengths_Å": {"Mo65–Cl67": 3.85, "Cl67–Rh49": 3.71}, "bonded_neighbours_Å": {"Rh49": "Mo65 2.38, 9 Rh at 2.64 to 2.78", "Mo65": "O66 1.73, Cl70 2.29, Cl68 2.37, Cl69 2.68, Rh49 2.38, Rh50 2.77, Rh54 2.87", "Cl67": "Rh60 2.38, Rh64 2.46, Rh61 2.48"}, "bader_charges_e": {"Rh49": -0.16, "Mo65": 1.84, "Cl67": -0.4, "sum over the atoms from the gas": -0.82}, "moments_muB": {"cell": 2.2, "Rh49": -0.07, "Mo65": 0.04, "Cl67": -0.02}, "work_function_eV": 5.44, "dipole_e_Å": -0.12, "other_bonds_since_the_reactants": "Rh49–Mo65, Rh50–Mo65, Rh50–Cl68, Rh52–Cl69, Rh53–Cl69, Rh54–Mo65, Rh54–O66, Rh60–Cl67 and 2 more formed"}], "positions_Å": {"the path's end": "Rh49 -0.03 6.17 12.51; Rh50 -1.35 8.52 12.66; Rh52 1.35 3.88 12.55; Rh53 2.74 6.18 12.52; Rh54 1.40 8.55 12.55; Rh60 -4.04 3.85 12.53; Rh61 -2.72 6.18 12.54; Rh64 -1.34 3.85 12.53; Mo65 0.03 7.18 14.66; O66 1.37 8.28 14.65; Cl67 -2.77 4.55 14.41; Cl68 -1.73 8.73 15.00; Cl69 1.90 5.25 14.60; Cl70 -0.60 6.05 16.55"}}, {"sort": "scission of its Mo–O bond", "equation": "MoOCl₄ → MoCl₄* + O*", "reacting_bonds": {"where_the_path's_search_began": "with only the ligand brought to a Rh atom bonded to nine Rh", "bonds_to_break": ["Mo65–O66"], "pairs_that_the_search_drew_together": ["O66–Rh49"]}, "outcome": "One saddle was found on the path. The product has a lower form, which a learned potential found and DFT relaxed, and the way to it wasn't calculated. The reaction energy is that form's.", "doubts": ["Some of these results are doubtful; see the notes after them."], "values": [{"quantity": "barrier, from the bound molecule to the highest saddle", "eV": {"r²SCAN+rVV10": 0.86, "optB88-vdW": 0.87, "rev-vdW-DF2": 0.89, "RPBE": 0.78}, "agreement": "The slab's 3 methods with dispersion span 0.03 eV, or 3% of r²SCAN+rVV10's value."}, {"quantity": "energy of the highest saddle, from the reactants apart", "eV": {"r²SCAN+rVV10": -3.21, "optB88-vdW": -2.36, "rev-vdW-DF2": -2.38, "RPBE": -0.3}, "agreement": "The slab's 3 methods with dispersion agree on the sign, and span 0.85 eV, or 26% of r²SCAN+rVV10's value. RPBE, without dispersion, has the same sign as r²SCAN+rVV10."}, {"quantity": "reaction energy with all the products on the surface, from the reactants apart", "eV": {"r²SCAN+rVV10": -3.69, "optB88-vdW": -2.82, "rev-vdW-DF2": -2.86, "RPBE": -0.71}, "agreement": "The slab's 3 methods with dispersion agree on the sign, and span 0.87 eV, or 24% of r²SCAN+rVV10's value. RPBE, without dispersion, has the same sign as r²SCAN+rVV10."}], "notes": ["In optB88-vdW the atoms' moments differ much from r²SCAN+rVV10's in the surface before the step, the path's start, the saddle, the path's end and the settled product.", "In rev-vdW-DF2 the atoms' moments differ much from r²SCAN+rVV10's in the surface before the step, the path's start, the saddle, the path's end and the settled product.", "In RPBE the atoms' moments differ much from r²SCAN+rVV10's in the surface before the step, the path's start, the saddle, the path's end and the settled product."], "states": [{"state": "the saddle", "is": "a saddle", "energy_eV": -3.21, "lengths_Å": {"Mo65–O66": 2.78, "O66–Rh49": 2.04}, "imaginary_wavenumber_per_cm": 51, "bonded_neighbours_Å": {"Rh49": "O66 2.04, Mo65 2.41, 9 Rh at 2.69 to 2.76", "Mo65": "Cl70 2.29, Cl67 2.35, Cl69 2.44, Cl68 2.44, Rh49 2.41, Rh54 2.74, Rh53 3.22, Rh50 3.29", "O66": "Rh64 1.98, Rh61 2.00, Rh49 2.04"}, "bader_charges_e": {"Rh49": 0.04, "Mo65": 1.64, "O66": -0.83, "sum over the atoms from the gas": -1.08}, "moments_muB": {"cell": 3.24, "Rh49": -0.09, "Mo65": 1.27, "O66": 0.0}, "work_function_eV": 5.63, "dipole_e_Å": -0.23, "other_bonds_since_the_reactants": "Rh50–Mo65, Rh50–Cl69, Rh53–Mo65, Rh53–Cl68, Rh54–Mo65, Rh54–Cl67, Rh61–O66 and Rh64–O66 formed"}, {"state": "the settled product", "bonded_neighbours_Å": {"Rh49": "O66 1.98, 9 Rh at 2.65 to 2.74", "Mo65": "Cl70 2.28, Cl67 2.38, Cl68 2.42, Cl69 2.55, Rh54 2.32, Rh53 2.78, Rh58 2.90", "O66": "Rh64 1.97, Rh49 1.98, Rh61 1.98"}, "bader_charges_e": {"Rh49": 0.22, "Mo65": 1.53, "O66": -0.77}, "moments_muB": {"cell": 3.28, "Rh49": -0.17, "Mo65": 1.02, "O66": 0.0}, "work_function_eV": 5.48, "dipole_e_Å": -0.15}], "notes_on_the_results": {"doubts": ["Another proposed path, which might be lower, came to nothing in DFT. It reacted in another way first."]}}], "rates": {"about": "Rates are by transition-state theory, from each named method's energies on r²SCAN+rVV10's structures, with a value for each temperature. The spread is the range of the methods' logarithms. rev-vdW-DF2 and optB88-vdW are close kin, so their agreement shows little. Gases are ideal, with their translation, rigid rotation, symmetry number and spin. Calculated vibrations are r²SCAN+rVV10's harmonic ones, of the whole molecule and of the surface's light atoms that it engages. A small imaginary one counts as real, and any under 50 cm⁻¹ is raised to that. Estimated vibrations come from a rule of ours, which turns a gas's rigid motions into soft vibrations and is fitted to calculated ones, so their prefactors are only typical ones. On 919 calculated states, most of them outside that fit, it misses the free energy's thermal part by 12% on average (about 13-fold in a rate at 280 °C), and by far more with bulky ligands, so it's shifted to match a like calculated state where there is one. Every site is taken to cover 0.2 nm², to match the calculated one, to ignore its neighbours and to trap each molecule that strikes it while it's empty. Desorption follows from that by detailed balance. “At once” marks a constant over kT/h, about 10¹³ s⁻¹, where this theory fails and no spread is given. A reaction's rate is how fast an unreacted site is converted for good, if that were its only reaction. A product can fall back until its by-product leaves, or until a further step uses it up, which is assumed to take a second. Only the time that a site spends unreacted is counted, so a rate can exceed that step's. A reaction with no barrier, whose product lies below the bound molecule, is taken straight from the gas, with no wait as that molecule, so its rate is an upper limit. The rate includes the wait for a molecule, so it can't exceed the collisions, and methods that all reach that limit may still differ on the barrier. Tunnelling, other conformers and a weakly bound molecule's free gliding are left out, so the spread isn't the whole error. These are single steps on an ideal face, and not rates of growth.", "celsius": [150, 250, 350, 450], "gas_pressure_Pa": 10, "log10_collisions_with_a_site_per_second": [4.2, 4.2, 4.1, 4.1], "the_whole_molecule": {"vibrations": "calculated", "entropy_of_adsorption_J_per_mol_K_at_250_C_and_1_bar": -176, "desorption": {"log10_prefactor_per_second_at_250_C": 17.1, "arrhenius_activation_energy_eV_at_250_C": {"r²SCAN+rVV10": 3.97, "rev-vdW-DF2": 3.17, "optB88-vdW": 3.12}, "log10_rate_constant_per_second": {"r²SCAN+rVV10": [-30.2, -21.1, -15.0, -10.6], "rev-vdW-DF2": [-20.7, -13.4, -8.5, -5.0], "optB88-vdW": [-20.1, -12.9, -8.1, -4.7], "spread": [10.1, 8.2, 6.9, 5.9]}}, "log10_share_of_sites_taken_if_it_did_not_react": {"r²SCAN+rVV10": [0.0, 0.0, 0.0, 0.0], "rev-vdW-DF2": [0.0, 0.0, 0.0, 0.0], "optB88-vdW": [0.0, 0.0, 0.0, 0.0], "spread": [0.0, 0.0, 0.0, 0.0]}}, "reactions": [{"equation": "MoOCl₄ → MoOCl₃* + Cl*", "note": "No barrier was found on the path to its product, so its rate is an upper limit.", "vibrations": "calculated", "log10_chance_that_a_colliding_molecule_reacts_before_it_leaves": {"r²SCAN+rVV10": [0.0, 0.0, 0.0, 0.0], "rev-vdW-DF2": [0.0, 0.0, 0.0, 0.0], "optB88-vdW": [0.0, 0.0, 0.0, 0.0], "spread": [0.0, 0.0, 0.0, 0.0]}, "log10_rate_per_site_per_second_if_it_were_the_only_reaction": {"r²SCAN+rVV10": [4.2, 4.2, 4.1, 4.1], "rev-vdW-DF2": [4.2, 4.2, 4.1, 4.1], "optB88-vdW": [4.2, 4.2, 4.1, 4.1], "spread": [0.0, 0.0, 0.0, 0.0]}}, {"equation": "MoOCl₄ → MoCl₄* + O*", "note": "By r²SCAN+rVV10 at 150 °C its product mostly falls back, so its rate rests on the assumed further step, and would be higher if that is quicker, as when its parts move apart on the metal or one of them desorbs.", "vibrations": "calculated and estimated", "over_its_transition_state_from_the_bound_molecule": {"log10_prefactor_per_second_at_250_C": 13.0, "log10_rate_constant_per_second": {"r²SCAN+rVV10": [2.3, 4.3, 5.7, 6.8], "rev-vdW-DF2": [1.9, 4.0, 5.4, 6.5], "optB88-vdW": [2.2, 4.2, 5.7, 6.7], "spread": [0.4, 0.3, 0.3, 0.3]}}, "log10_rate_per_site_per_second_if_it_were_the_only_reaction": {"r²SCAN+rVV10": [-4.6, -3.7, -3.1, -2.7], "rev-vdW-DF2": [-5.0, -4.0, -3.4, -3.0], "optB88-vdW": [-4.9, -4.0, -3.4, -2.9], "spread": [0.4, 0.3, 0.3, 0.3]}}]}, "notes_on_the_results": {"doubts": ["In r²SCAN+rVV10 this slab is slightly lower with weak magnetic moments, which are probably an artefact of the functional.", "The search for poses also met a reacted state (MoOCl₄ → MoOCl₂* + Cl* + Cl*) at about -4.8 eV in r²SCAN+rVV10, below the bound molecule and every product on the surface that is given. No path to it is given, so the molecule may be held more firmly than these values and rates suggest."]}, "run_times": ["placing of the adsorbate's starts, by geometry alone: 2 s on 4 vCPUs (Intel Xeon).", "relaxations with a learned potential, and not DFT, 2 runs (70 atoms): 3 to 24 s each on one shared H100.", "anneals by molecular dynamics, and relaxations with a learned potential, and not DFT, 3 runs (70 atoms): 32 to 65 s each on one shared H100.", "search for poses with the learned potential PET-MAD-S 1.6.0 and D3 (70 atoms): 1,057 s on 16 vCPUs (AMD EPYC).", "r²SCAN+rVV10 relaxation, with the learned potential PET-MAD choosing the steps, 10 runs (64 to 70 atoms): 85 to 5,165 s each on 16 vCPUs (AMD EPYC, Intel Xeon).", "r²SCAN+rVV10 single point, with a search for lower electronic states, 10 runs (64 to 70 atoms): 480 to 3,398 s each on 16 vCPUs (AMD EPYC, Intel Xeon).", "r²SCAN+rVV10 relaxation of a molecule in the DFT code, with the learned potential PET-MAD choosing the steps (6 atoms): 19 s on 8 vCPUs (AMD EPYC).", "r²SCAN+rVV10 single point of a molecule in the DFT code, with a search for lower electronic states (6 atoms): 23 s on 8 vCPUs (AMD EPYC).", "search for the step's paths with the learned potential PET-MAD and D3(BJ), 2 runs (70 atoms): 2,066 to 3,043 s each on 16 vCPUs (AMD EPYC).", "r²SCAN+rVV10 search for saddles and their ends in the DFT code, with the learned potential PET-MAD choosing the steps, 2 runs (70 atoms): 2,769 to 9,053 s each on 32 vCPUs (AMD EPYC).", "rev-vdW-DF2 single point of a molecule in the DFT code, with a search for lower electronic states (6 atoms): 56 s on 8 vCPUs (Intel Xeon).", "optB88-vdW single point of a molecule in the DFT code, with a search for lower electronic states (6 atoms): 19 s on 8 vCPUs (AMD EPYC).", "RPBE single point of a molecule in the DFT code, with a search for lower electronic states (6 atoms): 34 s on 8 vCPUs (Intel Xeon).", "rev-vdW-DF2 single point, with a search for lower electronic states, 4 runs (64 to 70 atoms): 230 to 620 s each on 16 vCPUs (AMD EPYC, Intel Xeon).", "optB88-vdW single point, with a search for lower electronic states, 4 runs (64 to 70 atoms): 217 to 1,493 s each on 16 vCPUs (AMD EPYC, Intel Xeon).", "RPBE single point, with a search for lower electronic states, 4 runs (64 to 70 atoms): 162 to 959 s each on 16 vCPUs (AMD EPYC, Intel Xeon).", "rev-vdW-DF2 single points on 3 structures in the DFT code, with a search for lower electronic states (70 atoms): 1,321 s on 16 vCPUs (Intel Xeon).", "optB88-vdW single points on 3 structures in the DFT code, with a search for lower electronic states (70 atoms): 2,320 s on 16 vCPUs (Intel Xeon).", "RPBE single points on 3 structures in the DFT code, with a search for lower electronic states (70 atoms): 1,324 s on 16 vCPUs (Intel Xeon).", "r²SCAN+rVV10 force constants by finite differences in the DFT code, 2 runs (70 atoms): 5,925 to 10,544 s each on 16 vCPUs (Intel Xeon).", "r²SCAN+rVV10 force constants by finite differences in the DFT code (6 atoms): 155 s on 8 vCPUs (AMD EPYC)."]}